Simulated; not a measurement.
{"formula": "Gd2TiO5", "space_group": "Pnma", "property": "lattice thermal conductivity", "of": {"temperature_K": 600}, "method": {"name": "the phonons' Boltzmann equation with three-phonon, four-phonon and isotope scattering but none by spins, and wave-like tunnelling between branches, on forces from r²SCAN", "program": "The DFT code, phono3py 4.13 and FourPhonon 1.3, with our own scripts for the force constants", "known_error": "In our tests near 300 K, some in PBEsol, crystals that were too anharmonic for this method or had imaginary modes came out at 0.3 to 4 times the measured value."}, "notes": ["The crystal is taken as perfectly ordered, and any mixing of its elements on one kind of site, as in a solid solution, would usually lower the conductivity, and greatly if their masses differ widely.", "An element's sites are numbered in the order in which the structure lists them.", "Wavevectors q are in the reciprocal axes of the conventional cell.", "The remaining notes are on the crystal's structure and ground state.", "A crystal with this formula and space group has been made, but this one began from another, predicted structure, and needn't have the same arrangement of atoms.", "In a wide-gap oxide of Ti, V, Nb, Ta, Mo or W, the gap in r²SCAN is typically 0 to 15% below the measured edge of absorption, by our tests.", "r²SCAN can choose the wrong magnetic order, or give one to a crystal that really has none."], "caution": "Some of these results are doubtful; see the notes after them.", "values": {"conductivity_W_per_m_K": null}, "structure": {"cell": {"a": 7.558, "b": 3.632, "c": 15.633}, "sites": [["Gd", "4c", 0.1237, 0.25, 0.2398], ["Gd", "4c", 0.1444, 0.25, 0.5743], ["Ti", "4c", 0.1407, 0.25, 0.9178], ["O", "4c", 0.2675, 0.25, 0.8195], ["O", "4c", 0.356, 0.25, 0.9864], ["O", "4c", 0.3912, 0.25, 0.4555], ["O", "4c", 0.391, 0.25, 0.1703], ["O", "4c", 0.4161, 0.25, 0.6476]], "relaxed_in": "r²SCAN", "starting_structure": "a calculated one from the Alexandria database"}, "ground_state": {"method": "r²SCAN", "program": "dft", "energy_above_hull_meV_per_atom": 46, "magnetic_order": "ferrimagnetic", "kind_of_order_is_decided_in_this_method": false}, "notes_on_the_results": {"notes": ["The conductivity isn't settled, since at 600 K the calculated widths of its phonons are on average 9.6% of their frequencies, and we trust this perturbation theory only up to 8%. The fitted force constants give no imaginary phonon.", "The solution itself came to 1.58 W/(m K), as a mean over directions. That and the figures below may be far off, and count as no values. In our tests, crystals that were too anharmonic mostly came out at 0.4 to 0.9 times their measured conductivities, but CuI at 4 times. The force constants were fitted to the forces in 46 randomly displaced supercells, with Born charges found by perturbation theory with PBEsol, on the crystal as relaxed in that.", "By direction, the solution came to 1.38 W/(m K) along a, 1.96 along b and 1.39 along c.", "The forces are those of the ferrimagnetic state that was calculated, at 0 K. Its spins then have less symmetry than the crystal, so the fit averages the force constants over their domains, and misses the harmonic forces by 0.2%. Heat that the spins carry is left out, and so is their scattering of phonons. That scattering would lower the lattice's part, above all where the spins are disordered. In our test at 300 K, MnF₂, MnO and MnTe, and NiO and Fe₂O₃ with a U, came out at 0.7 to 1.4 times their measured conductivities, but Cr₂O₃ at 3.4 times.", "The heat capacity is 2.90 MJ/(m³ K). In displacements as large as classical thermal motion's, the cubic forces are 21% of the harmonic ones. The strongest bonds set that figure, which says little of a loosely held atom. Over all the modes, most of which carry little heat, the phonons' widths are on average 9.6% of their frequencies. Four-phonon collisions make 14% of the scattering of those that carry the heat.", "Half of the heat is carried by phonons below 56 cm⁻¹, and nine tenths below 363, in a spectrum that reaches 793 and whose widest gap runs from 687 to 731. Half is carried by free paths of over 4.0 nm, in modes that hold 0.73% of the heat capacity. Half is carried by phonons that are faster than 2.4 km/s, and half by those that live longer than 2.1 ps. These medians follow whichever modes still carry the heat, so more scattering can raise them.", "By frequency, in steps of 50 cm⁻¹ from zero, the shares of the heat are 46, 22, 7, 5, 5, 2, 3, 2, 2 and 2%, with 5% above 500. By branch, counted from the lowest at each wavevector, the first 6 carry 10, 27, 3, 9, 4 and 1%, and the other 90 together 45%.", "These are the 8 modes with the largest shares of the heat on this mesh of 165 wavevectors, each with its number of equivalent wavevectors, its frequency, speed and lifetime, and their joint share: branch 2 at q = (1/5, 0, 0), ×2, 28 cm⁻¹, 2.9 km/s, 26 ps, 7.0%; branch 2 at q = (1/5, 0, 1/3), ×4, 36 cm⁻¹, 2.8 km/s, 13 ps, 5.0%; branch 2 at q = (0, 1/11, 0), ×2, 29 cm⁻¹, 3.5 km/s, 13 ps, 4.8%; branch 2 at q = (0, 0, 1/3), ×2, 24 cm⁻¹, 3.2 km/s, 18 ps, 4.7%; branch 1 at q = (0, 1/11, 0), ×2, 26 cm⁻¹, 2.8 km/s, 19 ps, 4.4%; branch 2 at q = (0, 1/11, 1/3), ×4, 33 cm⁻¹, 2.7 km/s, 7.7 ps, 2.8%; branch 4 at q = (0, 0, 1/3), ×2, 42 cm⁻¹, 4.1 km/s, 6.5 ps, 2.7%; branch 4 at q = (0, 1/11, 1/3), ×4, 50 cm⁻¹, 2.8 km/s, 6.2 ps, 1.6%. The modes nearest Γ also stand for the longer waves that the mesh misses, so their shares, and those of the lowest frequencies, depend on the mesh.", "It would be 9% higher without four-phonon scattering, the same with one isotope of each element, and the same by relaxation times. Tunnelling between modes gives 52% of it, or 0.82 W/(m K), which is left out of the shares of the heat above. Our own correction for the longest sound waves, which phono3py's mesh samples poorly, gives 8% of the conductivity. In grains of 100 nm, whose walls scatter every phonon, it is 1.47 W/(m K), or 93% as much. That includes 0.82 W/(m K) of tunnelling, which was calculated again with the walls' scattering added to the modes' widths. Of the heat in those grains, tunnelling aside, half is carried below 73 cm⁻¹ and nine tenths below 391, and the lowest three branches carry 33%. With tunnelling, the conductivity within such a grain is 1.26 W/(m K) along a, 1.84 along b and 1.29 along c. Tunnelling isn't calculated again for the mean values without four-phonon scattering and with one isotope of each element, but is held at 0.82 W/(m K).", "By the fitted force constants, the lowest optical mode at Γ is 40 cm⁻¹, moving the atoms mostly along a, with 72% of its kinetic energy on Gd (63% on Gd1), 14% on Ti and 13% on O; and the lowest mode of the waves that double the cell, at q = (0, 0, 1/2), is 26 cm⁻¹, moving the atoms mostly along a, with 71% of its kinetic energy on Gd (42% on Gd1 and 29% on Gd2), 17% on O and 13% on Ti. Under 40 cm⁻¹ the fit can be off by tens of cm⁻¹, and can hide a weak instability. A mode can be low because its atoms are heavy, so these shares needn't show which atom is held most loosely.", "At 600 K its phonons are strongly damped. Heat then also shifts their frequencies, which is left out, and can change the value by a third or more.", "A separate calculation of its harmonic spectrum, by frozen waves, found no imaginary mode at its own wavevectors.", "The remaining notes are on the crystal's structure and ground state.", "The crystal lies 46 meV per atom above another structure of this formula, one from the Materials Project in space group Pnma too but with its atoms arranged differently.", "The magnetic order is undecided, since the lowest states are too close to rank with confidence.", "The gap depends on the order: in r²SCAN and on the same k-points, another state, with opposed spins and no net moment, has a gap that is 0.05 eV wider."]}, "run_times": {"this_property": ["Drawing of randomly displaced supercells: 4 s on 4 vCPUs (AMD EPYC).", "r²SCAN single point, 50 runs (spin-polarised): from 33 s (96 atoms, 4 k-points) to 1.9 min (160 atoms, 4 k-points) on 16 vCPUs (AMD EPYC), summing to 47 min.", "PBEsol single point (32 atoms, 30 k-points, spin-polarised): 65 s on 4 vCPUs (AMD EPYC).", "PBEsol single point (32 atoms, 96 k-points, spin-polarised): 49 s on 16 vCPUs (AMD EPYC).", "PBEsol relaxation (32 atoms, 30 k-points, spin-polarised, 8 steps): 40 s on 16 vCPUs (AMD EPYC).", "PBEsol single point with band energies, 2 runs (32 atoms, 96 k-points, spin-polarised): 44 s (bands at 10 k-points) and 79 s (bands at 69 k-points) on 16 vCPUs (AMD EPYC).", "PBEsol DFPT permittivity and Born charges with their ground state (32 atoms, 36 k-points, further k-points of its own for the field's response, spin-polarised): 2.9 min on 16 vCPUs (AMD EPYC).", "phono3py and FourPhonon, phonon Boltzmann transport with three-phonon scattering and randomly sampled four-phonon processes, after a fit of force constants to given forces (32 atoms, 165 three-phonon q-points): 5.7 min on 16 vCPUs (AMD EPYC).", "Together these used 16 vCPU-hours."]}}